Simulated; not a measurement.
{"formula": "Ag8SnSe6", "space_group": "Pmn2_1", "property": "relaxed structure and ground state", "method": {"name": "B3LYP", "program": "dft", "in_general": "The crystal is relaxed with density functional theory in a plane-wave PAW code, using B3LYP, a hybrid functional that was fitted to molecules, with a fifth of exact exchange, with spin. DFT starts from a learned potential's guess (PET-MAD or PET-OMat) where that lies near the starting structure, and from the starting structure too where the guess goes far. A few collinear magnetic orders are tried wherever a moment survives, and the relaxation keeps the starting symmetry unless such an order lowers it. All this is at 0 K, for perfectly ordered crystals, without zero-point energy, spin–orbit coupling, a Hubbard U or long-range dispersion forces. Here r²SCAN relaxes each crystal first and searches its magnetic orders. B3LYP then relaxes it again on a coarser k-mesh, and its energy is corrected to the usual mesh by the change that r²SCAN shows between the two. In HSE06, where we tested it, that leaves an error of about 2 meV per atom in an insulator, and up to 20 in a metal. Where both functionals give a crystal no moments and a gap of over 0.15 eV, and r²SCAN shows that the coarser mesh displaces its structure, that is corrected in the same way."}, "structure": {"cell": {"a": 8.087, "b": 8.166, "c": 11.895}, "sites": [["Ag", "2a", 0, 0.1133, 0], ["Ag", "2a", 0, 0.1708, 0.4311], ["Ag", "4b", 0.2374, 0.6487, 0.0887], ["Ag", "4b", 0.2177, 0.609, 0.8358], ["Ag", "4b", 0.1985, -0.0099, 0.2338], ["Sn", "2a", 0, 0.7478, 0.4968], ["Se", "2a", 0, 0.2602, 0.225], ["Se", "2a", 0, 0.5166, 0.6451], ["Se", "2a", 0, 0.7791, 0.979], ["Se", "2a", 0, 1.009, 0.6174], ["Se", "4b", 0.2434, 0.2661, 0.8736]], "relaxed_in": "B3LYP", "starting_structure": "a measured one from the Crystallography Open Database", "before_relaxation": {"space_group": "Pmn2_1", "cell": {"a": 7.917, "b": 7.822, "c": 11.045}, "sites": [["Ag", "2a", 0, 0.1106, 0], ["Ag", "2a", 0, 0.2229, 0.4368], ["Ag", "4b", 0.1839, 0.6562, 0.1106], ["Ag", "4b", 0.2044, 0.6023, 0.8099], ["Ag", "4b", 0.2058, 0.0287, 0.2284], ["Sn", "2a", 0, 0.7501, 0.4726], ["Se", "2a", 0, 0.303, 0.1999], ["Se", "2a", 0, 0.497, 0.6628], ["Se", "2a", 0, 0.784, 0.9569], ["Se", "2a", 0, 0.992, 0.6109], ["Se", "4b", 0.2387, 0.2485, 0.8506]]}}, "values": {"volume_Å3_per_atom": 26.19, "density_g_per_cm3": 6.15, "formation_energy_eV_per_atom": -0.264, "band_gap_eV": 1.17, "least_direct_gap_eV": 1.17, "magnetic_order": "none"}, "measured": ["The calculation began from the structure of COD 1509989 (Gulay et al., Journal of Alloys and Compounds, 2002, doi:10.1016/S0925-8388(01)01970-3)."], "notes_on_the_results": {"notes": ["Relaxed Ag₈SnSe₆: space group Pmn2_1, 30 atoms in the primitive cell, 26.19 Å³ per atom, 6.15 g/cm³", "Neighbours: Ag1 has 4 Se (1 at 2.74, 2 at 2.77 and 1 at 2.93 Å) and 2 Ag at 3.37 Å [AgSe₄, with angles of 90, 108, 113 and 119°]. Ag2 has 2 Se at 2.56 and 2.58 Å (166° apart) and 6 Ag (2 at 3.12, 2 at 3.19 and 2 at 3.20 Å). Ag3 has 4 Se (2 at 2.55 to 2.60 and 2 at 3.46 to 3.53 Å, the nearest two 164° apart) and 3 Ag (1 at 3.03, 1 at 3.19 and 1 at 3.29 Å) [AgSe₄, with angles of 74 to 164°; 2 more Se at 4.04 to 4.05 Å]. Ag4 has 4 Se (1 at 2.82, 2 at 2.84 and 1 at 2.97 Å) and 5 Ag (2 at 3.03 to 3.12 and 3 at 3.52 to 3.63 Å). Ag5 has 3 Se (1 at 2.71, 1 at 2.73 and 1 at 2.80 Å) and 5 Ag at 3.20 to 3.56 Å. Sn has 4 Se (2 at 2.54, 1 at 2.57 and 1 at 2.58 Å) [SnSe₄ tetrahedron, angles 103 to 111°]. Se1 has 6 Ag at 2.56 to 2.93 Å. Se2 has 1 Sn at 2.58 Å and 4 Ag (2 at 2.60 and 2 at 2.97 Å). Se3 has 5 Ag (2 at 2.55, 1 at 2.74 and 2 at 2.82 Å). Se4 has 1 Sn at 2.57 Å and 5 Ag (1 at 2.58, 2 at 2.80 and 2 at 3.53 Å). Se5 has 1 Sn at 2.54 Å and 4 Ag (3 at 2.71 to 2.84 and 1 at 3.46 Å). The shortest Ag–Sn distance is 3.54 Å.", "DFT ends in this structure both from the starting structure and from a learned potential's guess. Those two relaxations were in r²SCAN, from whose result B3LYP went on.", "Formation energy: −0.264 eV per atom, from fcc Ag (space group Fm-3m), grey Sn (space group Fd-3m) and trigonal Se (space group P3_121).", "Magnetism: no moments. No lower state with moments came from a search in r²SCAN, or from a start with high spins in B3LYP.", "r²SCAN had relaxed the crystal to 23.23 Å³ per atom.", "Band gap (B3LYP): 1.17 eV, direct, at Γ. On this structure r²SCAN's gap is 0.43 eV, and direct."]}, "run_times": {"this_calculation": ["The learned potential PET-MAD, first guess at the structure, which DFT may not use (30 atoms): 13 s on 4 vCPUs (AMD EPYC).", "r²SCAN single point, 7 runs (30 atoms): from 26 s (64 k-points) to 93 s (24 k-points, spin-polarised, light settings) on 16 vCPUs, summing to 5.7 min.", "r²SCAN single point, 2 runs (30 atoms): 37 s (18 k-points) and 57 s (24 k-points, light settings) on 4 vCPUs (AMD EPYC).", "r²SCAN relaxation, 2 runs (30 atoms, 7 steps): 36 s (24 k-points) and 47 s (36 k-points) on 16 vCPUs (AMD EPYC).", "B3LYP single point, 3 runs (30 atoms): from 61 s (18 k-points) to 1.8 min (8 k-points, spin-polarised) on 32 vCPUs, summing to 3.9 min.", "B3LYP single point, 2 runs (30 atoms, 8 k-points): 4.1 min and 9.1 min (spin-polarised) on 32 vCPUs (Intel Xeon).", "PBEsol+U single point (30 atoms, 4 k-points, spin-polarised): 29 s on 4 vCPUs (AMD EPYC).", "B3LYP relaxation, 2 runs (30 atoms): 2.9 min (18 k-points, 2 steps) and 3.9 min (8 k-points, 8 steps) on 32 vCPUs (Intel Xeon).", "r²SCAN single point with band energies, 2 runs (30 atoms, 36 k-points): 26 s (bands at 4 k-points) and 72 s (bands at 66 k-points) on 16 vCPUs.", "B3LYP single point with band energies (30 atoms, 18 k-points, bands at 2 k-points): 96 s on 32 vCPUs (AMD EPYC).", "Together these used 16 vCPU-hours."]}}